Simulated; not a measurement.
{"formula": "WSe2", "space_group": "P6_3/mmc", "property": "point defect", "of": {"defect": "Ru on W's site"}, "method": {"name": "r²SCAN+rVV10 supercell at one k-point, searched from several starting structures in PBEsol, corrected for its size, and set against HSE06's band edges, with the energies of the states that are stable or nearly so from a larger supercell of 114 atoms", "program": "VASP 6.6.1, with our DFT code for the band edges and the permittivity, and pydefect 0.10.1 for the correction", "known_error": "Twenty-nine levels of Ti to Cu, nearly all in tetrahedral semiconductors, were 0.2 eV from measured ones on average, but both in gaps of over 3.5 eV were 0.8 too high; formation energies were 0.5 eV off for Schottky and Frenkel pairs, nearly all in halides, and a like calculation of neutral oxygen vacancies was 0.8 eV off; those tests had no larger supercell and no 4d or 5d guest."}, "notes": ["Charges from +2 to −4 were calculated, in a supercell of 54 atoms whose images lie 9.9 Å apart. There, at one mean-value k-point, away from Γ, VASP relaxed 29 defect structures with PBEsol, and then, with r²SCAN+rVV10, the best at each charge that the defect held. A relaxation stops, often at its first step in the second functional, once it is predicted to gain under 4 meV more in the first or 8 meV in the second, and that gain is counted. One that runs out of steps may have up to 50 meV left. The size correction (after Kumagai and Oba) uses a static permittivity of 6.4 to 14.6 by axis.", "The remaining notes are on the crystal's structure and ground state.", "The gap in r²SCAN+rVV10 is typically 20 to 30% too narrow, by our tests."], "caution": "Some of these results are doubtful; see the notes after them.", "structure": {"cell": {"a": 3.3, "c": 13.149}, "sites": [["W", "2c", "1/3", "2/3", 0.25], ["Se", "4f", "1/3", "2/3", 0.6233]], "relaxed_in": "r²SCAN+rVV10", "starting_structure": "a measured one from the Crystallography Open Database"}, "values": {"host_band_gap_eV": 1.5, "stable_charges": [2, 1, 0, -1], "transition_levels": [{"charges": "+2/+1", "above_valence_band_eV": 0.11, "below_conduction_band_eV": 1.39}, {"charges": "+1/0", "above_valence_band_eV": 0.57, "below_conduction_band_eV": 0.93}, {"charges": "0/-1", "above_valence_band_eV": 1.32, "below_conduction_band_eV": 0.18}], "formation_energy_with_fermi_level_at_valence_band_top_eV": {"+2": 1.14, "+1": 1.24, "0": 1.81, "-1": 3.13}, "formation_energy_with_fermi_level_in_mid_gap_eV": 1.81, "growth_for_these_energies": {"favours_the_defect": "most", "chemical_potentials_from_elements_at_0_K_eV": {"Ru": -1.65, "W": -1.84}, "in_equilibrium_with": ["solid RuSe₂ from the Materials Project"]}, "unpaired_electrons": {"+2": 0, "+1": 1, "0": 0, "-1": 1}, "capture_of_a_carrier": {"charge_before": 1, "captures": "electron", "zero_phonon_line_eV": 0.93, "relaxation_energy_eV": 0.15, "mean_phonon_energy_meV": 18, "huang_rhys_factor": 8.3, "classical_barrier_to_nonradiative_capture_eV": 1.06, "emission_peak_if_radiative_eV": 0.79, "emission_width_at_300_K_eV": 0.21}}, "ground_state": {"method": "r²SCAN+rVV10", "program": "our DFT code", "energy_above_hull_meV_per_atom": 0, "magnetic_order": "none"}, "notes_on_the_results": {"notes": ["Aligned by the mean electrostatic potential, HSE06's valence-band top lies 0.18 eV below r²SCAN+rVV10's, and its conduction-band bottom 0.20 eV above r²SCAN+rVV10's, whose gap is 1.12 eV with the supercell's settings. These values leave out spin–orbit coupling, which narrows the ground state's gap by 0.08 eV. Unless it is said below, a deep level stays put while those edges move, so its depth changes by that edge's shift.", "With r²SCAN+rVV10, VASP also relaxed the states that are stable or nearly so in a larger supercell, of 114 atoms whose images lie 14.4 Å apart, and corrected them likewise. That changed their energies by +0.01 eV at +2, +0.09 eV at +1, +0.16 eV at 0, +0.14 eV at −1 and +0.17 eV at −2. The results include those changes, while the structures, the relaxation that follows a capture and any other state's energy are the first cell's. Counting from the valence-band top, the first cell alone gave (+2/+1) at 0.03 eV; (+1/0) at 0.50 eV; (0/−1) at 1.34 eV. A still larger cell might move the formation energy by up to as much again, either way.", "At a charge of −1, with one unpaired electron and 74% of the atoms' spin on one Ru and two W, it has 6 Se at 2.44 to 2.52 Å, where W had 6 Se at 2.53 Å, and lies 0.3 Å off the site. At a charge of 0, it has 6 Se at 2.43 to 2.52 Å, where W had 6 Se at 2.53 Å, and lies 0.3 Å off the site. At a charge of +1, with one unpaired electron and 80% of the atoms' spin on two W and one Ru, it has 6 Se at 2.46 to 2.51 Å, where W had 6 Se at 2.53 Å. At a charge of +2, it has 6 Se at 2.50 Å, where W had 6 Se at 2.53 Å.", "At a charge of +1 the defect can capture an electron from the conduction-band bottom, which frees 0.93 eV. The atoms then move, by 2.8 amu^½ Å in mass-weighted distance, and give 0.15 eV to phonons, so the emission peaks at 0.79 eV. By the forces that set off that motion, the phonons' mean energy is 18 meV, and so the Huang–Rhys factor is 8.3. That makes the band 0.12 eV wide at half its height in the cold, and 0.21 eV at 300 K. The two states' parabolas cross 1.1 eV up, which is the classical barrier to capture without light. Any error in HSE06's gap passes into these energies. Stiff modes rule the phonons' mean energy, so the Huang–Rhys factor is a lower bound. This isn't the light of a transition within Ru's own d or f shells, which wasn't calculated. In our tests in GaN, this method's emission peaks were 0.15 to 0.9 eV too low.", "Where Ru has a partly filled d or f shell, its levels are less sure, since r²SCAN misplaces such a shell. That near the valence-band top, and at so high a charge, (+2/+1) may not lie in the gap at all, given the error of the correction for the cell's size. Not every starting structure settled in the search for a distortion that traps a hole at a charge of −2, so a lower state at a charge of −1 may have been missed.", "These numbers aren't settled, and are only for information. With the Fermi level at the valence-band top, the formation energy came out at 4.79 eV at a charge of −2.", "With the Fermi level at the valence-band top, the formation energy is 8.80 eV at a charge of −4. By these runs that charge is never stable, and in a larger cell the defect may not keep it.", "The level (+2/+1) lies inside r²SCAN's own valence band, and would leave the gap if it moved with that edge to HSE06's. The level (0/−1) lies inside r²SCAN's own conduction band, and would leave the gap if it moved with that edge to HSE06's. Each charge's spin was chosen at a k-point that splits degenerate levels, and in PBEsol unless another came close there, so a higher one may be the true one. Only the nearest neighbours are listed, so longer bonds may be left out.", "The functionals r²SCAN+rVV10, HSE06 and DD-RSH-CAM agree that this defect can turn positive (a donor level) or negative (an acceptor level), but not on its charges: in r²SCAN+rVV10 it is stable at a charge of +2, +1, 0 and −1; in HSE06 and DD-RSH-CAM at +1, 0 and −1. A level counts here however deep it is, and needn't dope the crystal. Of the levels that can be compared, (+1/0) differs most: r²SCAN+rVV10, HSE06 and DD-RSH-CAM put it 38%, 32% and 32% of the way up their gaps, and differ by 6% of the gap. These results aren't independent: each hybrid starts from r²SCAN+rVV10's structures and spins and tries no other charge, and r²SCAN+rVV10 takes HSE06's band edges.", "Across a series of dopants on W's site in this crystal, r²SCAN+rVV10, HSE06 and DD-RSH-CAM mostly agree on the trend of the levels that all three give as values. Among 15 dopants, 109 pairs of those levels have the same charges and lie at least 5% of the gap apart in some functional, and all three put 108 of these pairs in the same order. That leaves out any level that one of them doesn't settle, on which they may agree less. On whether a dopant can turn positive, negative, both or neither anywhere in the gap, they agree for 13 of the 15 whose stable charges all three give."]}, "run_times": {"this_property": ["Our DFT code, r²SCAN single point, 2 runs (6 atoms): 4 s (363 k-points) and 6 s (98 k-points) on 4 vCPUs.", "Our DFT code, r²SCAN single point with band energies, 3 runs (6 atoms): from 4 s (98 k-points, bands at 27 k-points) to 15 s (243 k-points, bands at 4 k-points) on 4 vCPUs, summing to 28 s.", "Our DFT code, HSE06 single point with band energies (6 atoms, 128 k-points, bands at 3 k-points): 21 s on 16 vCPUs (AMD EPYC).", "Our DFT code, r²SCAN DFPT Γ-point phonons, permittivity and Born charges with their ground state (6 atoms, 128 k-points, further k-points of its own for the field's response): 44 s on 4 vCPUs (AMD EPYC 9R45).", "pydefect, finite-size charge corrections, 33 runs: 1 to 4 s each on 4 vCPUs (AMD EPYC), summing to 73 s.", "Its runs, timed or not, include those on the perfect crystal, and any on an element, but not those behind its hull of competing phases."]}}